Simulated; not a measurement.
{"formula": "ScPd2Cu", "space_group": "Fm-3m", "property": "optical response and colour of a metal", "method": {"name": "r²SCAN", "program": "dft", "known_error": "In our tests on 21 metals, its reflectance near 633 nm missed the measured one by 4 percentage points in the median, but by 19 to 28 in copper, TiN and AuAl₂, and in an earlier test by 38 in VN."}, "notes": ["The spectrum is that of independent particles, without local fields or spin–orbit coupling. The free electrons' damping isn't calculated, but taken as 0.1 eV. The transitions between bands are smeared by 0.1 eV, and their lifetimes, which would smooth peaks and dips, are left out.", "A reflectance is a flat surface's at normal incidence, and the colour is that of its mirror reflection in daylight. They and ε are means over polarisations. The film is free-standing and has that mean ε, and the sunlight is AM1.5G. The sphere is far smaller than the wavelength, and a value for a range is a mean over photon energy. The dip is the lowest clear local minimum from 390 to 750 nm, and its place is only rough.", "r²SCAN puts the filled d bands of Cu too high, so any transitions from them begin too low, in a true metal by some tenths of an eV.", "The lowest plasmon is taken as the first energy at which ε₁ rises through zero with an ε₂ under 2, or under 5 if that zero is sharp. The strongest peak of energy loss can lie far higher. Over 8 eV ε₁ often grazes zero, so the plasmon can be many eV wide, and another zero could have counted. Its energy hasn't been tested against measurement."], "caution": "The crystal's structure or ground state is in some doubt; see the notes after the results.", "structure": {"cell": {"a": 6.248}, "sites": [["Sc", "4a", 0, 0, 0], ["Pd", "8c", 0.25, 0.25, 0.25], ["Cu", "4b", 0.5, 0.5, 0.5]], "relaxed_in": "r²SCAN", "starting_structure": "a calculated one from the Materials Project"}, "values": {"unscreened_plasma_energy_of_free_electrons_eV": 5.82, "lowest_plasmon_eV": 9.34, "interband_onset_eV": null, "reflectance_percent": {"450 nm": 45, "550 nm": 46, "633 nm": 41, "650 nm": 40}, "permittivity_at_633_nm": {"ε1": 3.1, "ε2": 12}, "dip_in_reflectance": {"wavelength_nm": 670, "reflectance_percent": 40}, "interband_ε2": {"0.5 eV": 44, "0.75 eV": 23, "1 eV": 16, "1.25 eV": 11, "1.5 eV": 8.2, "2 eV": 12, "3 eV": 15, "5 eV": 6.9}, "colour_CIELAB": {"L*": 73, "a*": -3, "b*": 0, "C*": 3}, "sunlight_absorbed_by_an_opaque_piece_percent": 40, "daylight_through_a_10_nm_film_percent": 31, "absorption_of_a_small_sphere_in_water_um2_per_um3": {"400 to 700 nm": 17, "700 to 1350 nm": 9.2}, "mean_interband_ε2_from_800_to_2500_nm": 18}, "ground_state": {"method": "r²SCAN", "program": "dft", "energy_above_hull_meV_per_atom": 78, "magnetic_order": "none"}, "notes_on_the_results": {"notes": ["The mean ε₁ first rises through zero at 1.78 eV, but with an ε₂ of 9.2 that is too damped to count as a plasmon. The lowest zero that is sharp, or has little loss, is the plasmon at 9.34 eV.", "Up to 8 eV, the mean ε₂ of the transitions between bands has local peaks of 15 at 3.0 eV and 17 at 4.2 eV. It is already over 1 at 0.3 eV, the lowest energy that is looked at, so no onset is given. A clear window, in which it stays under 1 just above the plasmon, is looked for only where the plasmon lies under 5 eV.", "Between 0.5 and 5 eV, a small sphere of it in water absorbs with its most prominent peak at 3.88 eV, where its cross-section for each volume is 44 μm² per μm³ and ε is −0.95 + 8.8i. By 5 eV that cross-section has risen further, to 74. The sphere's plasmon needs ε₁ near −3.5 and a small ε₂.", "The remaining notes are on the crystal's structure and ground state.", "Another structure of this formula, one from Alexandria in space group P4/mmm, lies 74 meV per atom below the crystal."]}, "run_times": {"this_property": ["r²SCAN single point with independent-particle optics (4 atoms, 1,024 k-points, 70 bands, k·p interpolation between the k-points): 22 s on 4 vCPUs (Intel Xeon)."]}}